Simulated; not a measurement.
{"formula": "CsScVF6", "space_group": "Imma", "property": "relaxed structure and formation energy", "method": {"name": "r²SCAN+U (U = 1 eV on V)", "program": "dft", "known_error": "On oxides and halides with a U in our tests, it missed measured formation enthalpies by 0.03 eV per atom and volumes by 1% on average. Its competing phases and elements may have used any of our builds. Put on one zero, their energies agreed within 0.13 meV per atom in nine of ten, but about one magnetic run in fifty ended in another state."}, "notes": ["A learned potential took the relaxation's first steps, and DFT finished it. No distortion of lower symmetry was looked for, except any that an order of spins or orbitals brings, so the crystal may be unstable against one.", "The hull is built from a list of measured and predicted phases of these elements, in the same method. Most of those were relaxed by a learned potential and then loosely by DFT, which in a few left the potential's cell as it was.", "The energies of the metals with a U, and of O₂, F₂ and Cl₂, each have a shift that is fitted to measured formation enthalpies.", "In our tests on fluorides of Cr and Co, the method favoured the metal's higher valence by about 0.2 eV per metal atom, which bears on the energy above the hull.", "A label such as F1 counts that element's sites, in the structure's order.", "The formation energy is relative to bcc Cs, hcp Sc (ferromagnetic in r²SCAN, unlike the real metal; the moments lower that metal by about 40 meV per Sc atom), V's fitted energy and F₂'s fitted energy.", "Our list of phases has no other structure of this formula, so none was compared.", "In our tests on five chlorides and bromides, the gap in r²SCAN with a U was up to 1.5 eV too narrow. We have tested no fluoride, whose gap may be several eV too narrow.", "r²SCAN+U can choose the wrong magnetic order, or give one to a crystal that really has none."], "caution": "Some of these results are doubtful; see the notes after them.", "values": {"formation_energy_eV_per_atom": -3.617, "energy_above_hull_meV_per_atom": 0, "band_gap_eV": 1.62, "gap_is_direct": false, "least_direct_gap_eV": 1.68, "density_g_per_cm3": 3.68, "volume_Å3_per_atom": 17.2, "magnetic_order": "ferromagnetic", "kind_of_order_is_decided_in_this_method": false, "net_moment_μB_per_formula_unit": 3.0, "dimensions_of_bonding": 3, "is_polar": false, "nearest_neighbours_Å": {"Sc–F": 2.0, "V–F": 2.06, "Cs–F": 3.02}, "neighbours": {"Cs": "6 F (1 at 3.02, 4 at 3.28 and 1 at 3.51 Å) [6 more F at 3.73 to 3.79 Å]", "Sc": "6 F (4 at 2.00 and 2 at 2.04 Å) [ScF₆ octahedron]", "V": "6 F (2 at 2.06 and 4 at 2.09 Å) [VF₆ octahedron, angles 86 to 94°]", "F1": "2 V at 2.06 Å (132° apart) and 1 Cs at 3.02 Å", "F2": "2 Sc at 2.04 Å (141° apart) and 1 Cs at 3.51 Å", "F3": "1 Sc at 2.00 Å, 1 V at 2.09 Å (Sc–F–V 137°) and 1 Cs at 3.28 Å"}, "shortest_distances_of_other_pairs_Å": {"V–V": 3.76, "Sc–V": 3.8, "Sc–Sc": 3.84}, "lowest_mixture_of_other_formulas": [{"formula": "Cs2ScV3F12", "space_group": "R-3m", "share_of_atoms": 0.571, "formation_energy_eV_per_atom": -3.412, "structure_is_from": "Alexandria"}, {"formula": "CsSc3F10", "space_group": "Pmma", "share_of_atoms": 0.222, "formation_energy_eV_per_atom": -4.139, "structure_is_from": "the Materials Project"}, {"formula": "CsScF4", "space_group": "Pmmn", "share_of_atoms": 0.191, "formation_energy_eV_per_atom": -3.914, "structure_is_by_analogy": true}, {"formula": "V", "share_of_atoms": 0.016}], "energy_above_that_mixture_meV_per_atom": -1}, "structure": {"cell": {"a": 7.518, "b": 7.682, "c": 10.724}, "sites": [["Cs", "4e", 0, 0.25, 0.6092], ["Sc", "4a", 0, 0, 0], ["V", "4c", 0.25, 0.25, 0.25], ["F", "4e", 0, 0.25, 0.3277], ["F", "4e", 0, 0.25, 0.9364], ["F", "16j", 0.1918, 0.0521, 0.1233]], "relaxed_in": "r²SCAN+U (U = 1 eV on V)", "before_relaxation": {"source": "a calculated one from the Alexandria database", "space_group": "Imma", "cell": {"a": 7.66, "b": 7.794, "c": 10.899}, "sites": [["Cs", "4e", 0, 0.25, 0.6097], ["Sc", "4a", 0, 0, 0], ["V", "4c", 0.25, 0.25, 0.25], ["F", "4e", 0, 0.25, 0.3285], ["F", "4e", 0, 0.25, 0.9386], ["F", "16j", 0.1896, 0.0509, 0.1232]]}}, "notes_on_the_results": {"notes": ["Through its 6 F, Sc shares corners with 2 Sc (Sc–F–Sc 141°) and 4 V. Through its 6 F, V shares corners with 4 Sc and 2 V (V–F–V 132°). That count leaves out Cs.", "The relaxed crystal is itself among the listed phases, one from Alexandria.", "The lowest calculated mixture of competing phases rests on the fitted energy of V, with which that metal's compounds are usually off by 0.1 eV for each of its atoms, and seldom by over 0.3. Alloys and other metal-rich compounds of V are left out in r²SCAN+U, and one of them might lower the mixture.", "The magnetic order is undecided, since the lowest states are too close to rank with confidence.", "Occupations of the d shells' natural orbitals, out of 1 for each spin, with U = 1 eV on V: V, majority 0.99 × 3, 0.12, 0.10 and minority 0.10, 0.09, 0.04, 0.03 × 2.", "The band gap is indirect, from the zone-boundary point k = (0, 0, 1) to Γ. Both edges of the gap belong to the majority spin. The least direct gap within one spin lies at the zone-boundary point k = (0, 0, 1). Here k is in the reciprocal axes of the conventional cell."]}, "run_times": {"relaxation_and_ground_state": ["The learned potential PET-OMat, first guess at the structure, which DFT may not use (18 atoms): 13 s on 4 vCPUs (AMD EPYC).", "r²SCAN+U single point, 7 runs: from 18 s (18 atoms, 3×3×3 k-mesh, light settings) to 60 s (36 atoms, 16 k-points, spin-polarised, light settings) on 4 vCPUs (Intel Xeon), summing to 3.7 min.", "r²SCAN+U single point, 7 runs (spin-polarised): from 11 s (36 atoms, 16 k-points, light settings) to 71 s (36 atoms, 64 k-points) on 16 vCPUs (Intel Xeon), summing to 3.5 min.", "r²SCAN+U relaxation (18 atoms, 3×3×3 k-mesh, spin-polarised, 6 steps): 13 s on 16 vCPUs (Intel Xeon).", "r²SCAN+U single point with band energies, 2 runs (18 atoms, 128 k-points, spin-polarised): 25 s (bands at 19 k-points) and 26 s (bands at 54 k-points) on 16 vCPUs (Intel Xeon).", "Together these used 89 vCPU-minutes."]}}